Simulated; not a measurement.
{"formula": "Ba2Sr13", "space_group": "P-1", "property": "relaxed structure and formation energy", "method": {"name": "r²SCAN", "program": "dft", "known_error": "On alloys and other crystals with few anions or none in our tests, it missed measured formation enthalpies by 0.05 eV per atom and volumes by 1.5% on average. Its competing phases and elements may have used any of our builds. Put on one zero, their energies agreed within 0.13 meV per atom in nine of ten, but about one magnetic run in fifty ended in another state."}, "notes": ["A learned potential took the relaxation's first steps, and DFT finished it. No distortion of lower symmetry was looked for, except any that an order of spins or orbitals brings, so the crystal may be unstable against one.", "A label such as Sr1 counts that element's sites, in the structure's order."], "caution": "Some of these results are doubtful; see the notes after them.", "values": {"formation_energy_eV_per_atom": null, "cohesive_energy_eV_per_atom": 1.85, "band_gap_eV": 0.0, "states_at_fermi_level_per_eV_per_atom": 0.23, "unenhanced_sommerfeld_coefficient_mJ_per_K2_per_mol_of_atoms": 0.54, "density_g_per_cm3": 2.72, "volume_Å3_per_atom": 57.64, "magnetic_order": "ferrimagnetic", "kind_of_order_is_decided_in_this_method": true, "net_moment_μB_per_formula_unit": 0.05, "dimensions_of_bonding": 3, "is_polar": false, "nearest_neighbours_Å": {"Sr–Sr": 4.14, "Ba–Sr": 4.2}, "neighbours": {"Ba": "13 Sr at 4.20 to 4.88 Å and 1 Ba at 4.92 Å", "Sr1 and Sr4": "6 Sr at 4.14 to 4.27 Å and 2 Ba at 4.20 to 4.25 Å", "Sr2": "12 Sr at 4.15 to 4.95 Å and 2 Ba at 4.23 and 4.29 Å", "Sr3": "12 Sr (8 at 4.18 to 4.27 and 4 at 4.79 to 4.91 Å) and 2 Ba at 4.80 and 4.88 Å", "Sr5": "13 Sr (8 at 4.15 to 4.25 and 5 at 4.77 to 4.91 Å) and 1 Ba at 4.83 Å", "Sr6": "11 Sr at 4.15 to 4.95 Å and 3 Ba (1 at 4.24, 1 at 4.29 and 1 at 4.86 Å)", "Sr7": "12 Sr (7 at 4.15 to 4.27 and 5 at 4.79 to 4.91 Å) and 2 Ba at 4.22 and 4.88 Å"}, "energy_above_hull_meV_per_atom": null}, "structure": {"cell": {"a": 8.054, "b": 10.796, "c": 10.913, "alpha": 67.41, "beta": 82.91, "gamma": 81.77}, "sites": [["Ba", "2i", 0.0668, 0.4006, 0.7344], ["Sr", "1a", 0, 0, 0], ["Sr", "2i", 0.1337, 0.8052, 0.4653], ["Sr", "2i", 0.1996, 0.2004, 0.1991], ["Sr", "2i", 0.2713, 0.6025, 0.9327], ["Sr", "2i", 0.3342, 0.9994, 0.6668], ["Sr", "2i", 0.4061, 0.3976, 0.3994], ["Sr", "2i", 0.4632, 0.8024, 0.1327]], "relaxed_in": "r²SCAN", "before_relaxation": {"source": "a calculated one from the Alexandria database", "space_group": "P-1", "cell": {"a": 7.948, "b": 10.653, "c": 10.682, "alpha": 66.54, "beta": 82.17, "gamma": 81.96}, "sites": [["Ba", "2i", 0.0674, 0.3995, 0.7342], ["Sr", "1a", 0, 0, 0], ["Sr", "2i", 0.1331, 0.8034, 0.4669], ["Sr", "2i", 0.2003, 0.2004, 0.1985], ["Sr", "2i", 0.2691, 0.6011, 0.9332], ["Sr", "2i", 0.3336, 0.9997, 0.6672], ["Sr", "2i", 0.4042, 0.3985, 0.399], ["Sr", "2i", 0.4626, 0.8014, 0.1335]]}}, "notes_on_the_results": {"notes": ["The energy above the hull has no value, since the competing phases weren't searched for spins that no one atom holds, which could lower them too. Nor were the elements, so the formation energy, which such spins could change by much of its size, has no value either.", "The states at the Fermi level are averaged over about 0.1 eV. Its bands overlap so little that this average may be what gives it most of them, so they and the Sommerfeld coefficient are only rough.", "The spin density's absolute value adds up to 8.31 μB per formula unit, and the moments within atomic spheres, without their signs, to 0.11. Before it's relaxed, this state lies 39 meV per atom below the one without spin. DFT often gives a metal weak moments that the real one lacks, so this one's may not be real.", "In its magnetic order, a distortion shifts atoms by up to 0.01 Å, which is averaged out in the structure that is given.", "It has no gap, as the valence and conduction bands overlap, by at least 0.15 eV."]}, "run_times": {"relaxation_and_ground_state": ["The learned potential PET-MAD, first guess at the structure, which DFT may not use (15 atoms): 17 s on 4 vCPUs (AMD EPYC).", "r²SCAN single point, 3 runs (15 atoms): from 16 s (45 k-points, light settings) to 52 s (45 k-points, spin-polarised, light settings) on 16 vCPUs (AMD EPYC), summing to 95 s.", "r²SCAN relaxation, 2 runs (15 atoms): 28 s (48 k-points, 5 steps) and 47 s (120 k-points, 4 steps) on 16 vCPUs (AMD EPYC).", "r²SCAN single point, 3 runs (15 atoms, 120 k-points, spin-polarised): 7.9 to 10 min each on 16 vCPUs (Intel Xeon), summing to 26 min.", "r²SCAN single point, 20 runs: from 34 s (15 atoms, 32 k-points, light settings) to 21 min (30 atoms, 16 k-points, spin-polarised, light settings) on 4 vCPUs (Intel Xeon), summing to 3.1 h.", "r²SCAN relaxation, 3 runs (15 atoms, spin-polarised): from 11 min (120 k-points, 4 steps) to 26 min (48 k-points, 8 steps) on 16 vCPUs (Intel Xeon), summing to 59 min.", "r²SCAN single point with band energies, 7 runs (15 atoms, 120 k-points, spin-polarised): from 9.7 min (bands at 68 k-points) to 22 min (bands at 160 k-points) on 16 vCPUs (Intel Xeon), summing to 96 min.", "Together these used 61 vCPU-hours."]}}